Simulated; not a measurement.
{"property": "energy of a planar fault", "host": "Ru", "host_structure": "fcc", "fault": "intrinsic stacking fault on (1 1 1)", "condition": "−3% of normal strain", "series": ["The intrinsic stacking fault on (1 1 1) in fcc Ru, by normal strain"], "definition": "The energy is the excess over the perfect crystal, for each unit of the fault's area. A negative energy means that the faulted crystal lies below the perfect one. The strain lies along the normal, with the plane's lattice held. Every functional's energy is at r²SCAN's constant normal stress, and counts the work done against that, which is most of the strain's effect, so their agreement on it says little.", "method": "r²SCAN, with plane waves and PAW, in a periodic cell of 11 atoms with no vacuum, and one fault in its 23 Å. The stacking defines the structure, so none was searched for. The atoms and the cell relaxed along the normal, keeping the threefold symmetry. The plane waves faded out smoothly about a cutoff of 450 eV, with Gaussian smearing of 0.2 eV, and energies are taken to zero width. It was relaxed on 23×23×3 k-points, and its energy is on 41×41×5. The DFT code's search for lower electronic states ran on each final structure, and included magnetic ones. PBEsol, RPBE and LDA repeated it as single points on r²SCAN's structures, at 360, 360 and 360 eV. The structures were scaled by 0.996 for PBEsol, 1.012 for RPBE and 0.990 for LDA, which brings the pure host to that functional's own volume. There is no spin–orbit coupling, and no vibration or temperature. Neighbours are listed out to 3.27 Å, or to 1.22 times the nearest one's distance if that is more.", "known_errors": "Against measured intrinsic faults in eight fcc metals, three of them from compilations, the median error was 7% (11 mJ/m²) in r²SCAN, 9% in PBEsol and 21% in RPBE. Other stackings weren't checked, nor any hcp metal but Co. Cells half as long again moved 14 faults' energies by 1.2 mJ/m² (0.5%) on average, and at most by 9 (2.5%). A metal's expansion is an estimate, corrected by the finer mesh's stress and a guessed stiffness, and can differ by 0.05 Å from its relaxed structure's. The effect of strain or of carriers hasn't been checked against measurements.", "fault_energy_mJ_per_m2": {"r2SCAN": -829, "PBEsol": -796, "RPBE": -754, "LDA": -810}, "agreement": "The methods agree on the sign. They span 75, or 9% of their mean size.", "at_the_fault_r2SCAN": {"energy_for_each_cell_of_the_plane_meV": -321.2, "area_of_that_cell_ang2": 6.21, "on_the_coarser_mesh_mJ_per_m2": -818, "expansion_along_the_normal_ang": -0.09, "layers_by_cubic_or_hexagonal_stacking": "ccccchhcccc", "nearest_inequivalent_atoms": [{"element": "Ru", "height_ang": -5.26, "stacking": "cubic", "neighbours_ang": "3 Ru at 2.615, 3 Ru at 2.639, 6 Ru at 2.677", "bader_charge_e": 0.0}, {"element": "Ru", "height_ang": -3.12, "stacking": "cubic", "neighbours_ang": "3 Ru at 2.606, 3 Ru at 2.639, 6 Ru at 2.677", "bader_charge_e": -0.01}, {"element": "Ru", "height_ang": -1.02, "stacking": "hexagonal", "neighbours_ang": "3 Ru at 2.565, 3 Ru at 2.606, 6 Ru at 2.677", "bader_charge_e": 0.01}]}, "perfect_crystal_r2SCAN": {"space_group": "Fm-3m (225)", "unstrained_cell_to_which_the_indices_refer": {"a_ang": 3.786, "b_ang": 3.786, "c_ang": 3.786, "alpha": 90.0, "beta": 90.0, "gamma": 90.0}, "bulk_modulus_at_fixed_shape_and_sites_GPa": 332, "stress_xx_yy_zz_GPa_tension_positive": [-5.4, -5.4, -23.1], "atoms": [{"element": "Ru", "neighbours_ang": "6 Ru at 2.624, 6 Ru at 2.677", "bader_charge_e": 0.0}]}, "structure_r2SCAN": {"space_group": "P-3m1 (164)", "cell_ang": [[2.677, 0.0, 0.0], [1.338, 2.318, 0.0], [0.0, 0.0, 23.228]], "atoms_ang": ["Ru 0.000 0.000 0.042", "Ru 2.677 1.545 2.161", "Ru 1.338 0.773 4.286", "Ru 0.000 0.000 6.395", "Ru 2.677 1.545 8.534", "Ru 1.338 0.773 10.633", "Ru 2.677 1.545 12.680", "Ru 1.338 0.773 14.778", "Ru 0.000 0.000 16.917", "Ru 2.677 1.545 19.027", "Ru 1.338 0.773 21.151"]}, "run_times": ["r²SCAN relaxation of the perfect crystal, in the DFT code (1 atoms): 14 s on 8 vCPUs (AMD EPYC).", "r²SCAN relaxation of a fault, with single points of it and of the perfect crystal, in the DFT code (11 atoms): 741 s on 16 vCPUs (Intel Xeon).", "PBEsol search for the perfect crystal's volume, in the DFT code (1 atoms): 8 s on 8 vCPUs (AMD EPYC).", "PBEsol single points on r²SCAN's structures, in the DFT code (11 atoms): 120 s on 16 vCPUs (AMD EPYC).", "RPBE search for the perfect crystal's volume, in the DFT code (1 atoms): 7 s on 8 vCPUs (AMD EPYC).", "RPBE single points on r²SCAN's structures, in the DFT code (11 atoms): 154 s on 16 vCPUs (AMD EPYC).", "LDA search for the perfect crystal's volume, in the DFT code (1 atoms): 4 s on 8 vCPUs (AMD EPYC).", "LDA single points on r²SCAN's structures, in the DFT code (11 atoms): 255 s on 16 vCPUs (Intel Xeon)."]}